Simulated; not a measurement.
{"formula": "Sc2Se2S", "space_group": "C2/m", "property": "electronic permittivity and Born charges", "method": {"name": "HSE06 perturbation theory, with the ions held, on the structure from r²SCAN", "program": "dft", "known_error": "In our tests of HSE06 on 19 crystals without moments, the electronic permittivity was typically 2% from the measured one, and at worst 35% too low."}, "notes": ["The indices and the reflectance, at normal incidence, hold well below the gap and above the vibrations, and the polarisability is by Clausius and Mossotti's relation. A single permittivity is a mean over directions, and the single index and the reflectance follow from the mean electronic permittivity. The principal indices are listed lowest first, and the birefringence is their spread.", "Tensors have x along a and y in the plane of a and b, and a Born tensor is that of the atom at its site's listed position, with a row for each direction of the field. An element's sites are numbered in the structure's order.", "The structure's stability wasn't tested in HSE06."], "caution": "Some of these results are doubtful; see the notes after them.", "structure": {"cell": {"a": 6.526, "b": 11.458, "c": 6.487, "beta": 107.19}, "sites": [["Sc", "2a", 0, 0, 0], ["Sc", "2d", 0, 0.5, 0.5], ["Sc", "4g", 0, 0.3375, 0], ["Se", "8j", 0.2423, 0.164, 0.2519], ["S", "4i", 0.2745, 0, 0.7683]], "relaxed_in": "r²SCAN", "starting_structure": "a calculated one, made by putting other elements into a structure from the Materials Project or the Crystallography Open Database and relaxing it with the learned potential PET-OMat"}, "values": {"electronic_permittivity": 7.29, "refractive_index": 2.7, "principal_refractive_indices": [2.628, 2.735, 2.735], "birefringence": 0.108, "reflectance_below_the_gap": 0.211, "electronic_polarisability_Å3_per_formula_unit": 18.7, "electronic_permittivity_tensor": [[7.39, 0, 0.21], [0, 7.48, 0], [0.21, 0, 6.99]], "born_charges_e": [{"site": "Sc1", "mean": 3.54, "tensor": [[4.98, 0, 0.33], [0, 3.17, 0], [0.01, 0, 2.46]]}, {"site": "Sc2", "mean": 4.5, "tensor": [[3.51, 0, 0.24], [0, 3.57, 0], [0.43, 0, 6.41]]}, {"site": "Sc3", "mean": 3.56, "tensor": [[3.6, 0, -0.05], [0, 4.59, 0], [0.04, 0, 2.48]]}, {"site": "Se", "mean": -2.49, "tensor": [[-2.46, 0.38, -0.59], [0.3, -2.75, 0.83], [-0.56, 0.79, -2.26]]}, {"site": "S", "mean": -2.6, "tensor": [[-2.93, 0, 0.96], [0, -2.47, 0], [0.86, 0, -2.39]]}]}, "ground_state": {"method": "r²SCAN", "program": "dft", "energy_above_hull_meV_per_atom": 8, "magnetic_order": "none"}, "notes_on_the_results": {"notes": ["Where the gap without exact exchange is narrow or closed, as it is here, HSE06's electronic permittivity can be far off.", "The remaining notes are on the crystal's structure and ground state.", "At its size, the gap in r²SCAN is typically 20 to 40% too narrow, by our tests, and can be under half the real one."]}, "run_times": {"this_property": ["HSE06 single point (10 atoms, 3×3×3 k-mesh): 25 s on 16 vCPUs (AMD EPYC).", "HSE06 DFPT permittivity and Born charges with their ground state (10 atoms, 3×3×3 k-mesh, 4×4×4 k-mesh for the field's response in a reduced basis, 2×2×2 k-mesh for the exact exchange in that response): 18 min on 32 vCPUs (AMD EPYC).", "Together these used 9.5 vCPU-hours."]}}